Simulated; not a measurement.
{"formula": "CaS", "space_group": "Fm-3m", "property": "a first look at the phonon spectrum and its stability", "method": {"name": "harmonic phonons in a learned potential, starting from the crystal as relaxed in r²SCAN", "program": "the learned potential PET-OMat", "settings": {"potential": "PET-OMat"}, "run_in": "PET-OMat", "by_quantity": ["standard entropy: PET-OMat, harmonic, on a structure that the potential relaxed and DFT didn't, at 298 K", "heat capacity: PET-OMat, harmonic, at constant volume, on a structure that the potential relaxed and DFT didn't, at 298 K", "highest phonon at Γ without LO–TO splitting: PET-OMat, harmonic, on a structure that the potential relaxed and DFT didn't"], "in_general": "The potential, and not DFT, relaxes the crystal. Force constants come from moving each atom in a supercell. A potential has no electric fields or spins, so the LO–TO splitting is missing. In PET-MAD, 14 of 217 non-magnetic crystals known at room temperature have imaginary modes, and nine in ten of the stable ones' entropies lie within 8% of measured ones (CRC Handbook; Robie and Hemingway, 1995). The potential gives the forces, and no DFT is run. Our own scripts relax the crystal, and find the force constants and frequencies at the calculated wavevectors. phonopy interpolates, and the scripts sum over its modes."}, "notes": ["Dispersion: every mode's frequency in cm⁻¹ along three lines from Γ, in the reciprocal axes of the conventional cell, up to the wave that doubles the primitive cell. A point with * is interpolated."], "values": {"has_no_imaginary_phonon_by_a_learned_potential": true, "lowest_optical_phonon_at_Γ_(negative_if_imaginary)_by_a_learned_potential_in_cm⁻¹": 217, "highest_phonon_at_Γ_without_the_LO_shift_by_a_learned_potential_in_cm⁻¹": 217, "lowest_phonon_among_the_waves_that_double_the_cell_(negative_if_imaginary)_by_a_learned_potential_in_cm⁻¹": 121, "most_imaginary_phonon_(negative_or_0_if_there_is_none)_by_a_learned_potential_in_cm⁻¹": 0, "top_of_the_phonon_spectrum_by_a_learned_potential_in_cm⁻¹": 326, "mean_phonon_frequency_by_a_learned_potential_in_cm⁻¹": 192, "ratio_of_the_lowest_phonon_gap's_upper_edge_to_its_lower_(1_if_there_is_no_gap)_by_a_learned_potential": 1, "zero-point_energy_by_a_learned_potential_in_meV_per_atom": 35.7, "vibrational_entropy_at_298_K_by_a_learned_potential_in_J/(K·mol_of_atoms)": 28.9, "harmonic_heat_capacity_at_298_K_by_a_learned_potential_in_J/(K·mol_of_atoms)": 23.1}, "structure": {"cell": {"a": 5.696}, "sites": [["Ca", "4a", 0, 0, 0], ["S", "4b", 0.5, 0.5, 0.5]], "relaxed_in": "r²SCAN", "starting_structure": "a measured one from the Crystallography Open Database"}, "notes_on_the_results": {"notes": ["Harmonic phonons in the learned potential PET-OMat, which learned PBE, from moving each atom in a supercell at least 16 Å across. The potential itself relaxed the crystal, to 23.35 Å³ per atom, and every value here is for that structure, which DFT didn't relax. The potential has no electric fields, so a polar insulator's LO–TO splitting is missing, and the top of its spectrum may be too low.", "Stability: no mode is imaginary at the wavevectors that were calculated, and the interpolation finds none between them, though it can miss a weak instability to a uniform strain.", "At Γ the optical modes are at 217 (×3) cm⁻¹. The whole spectrum's top is 326 cm⁻¹.", "On the zone's boundary, where a wave doubles the cell, the lowest mode at each point is 121 cm⁻¹ at X and 156 cm⁻¹ at L. The softest has 63% of its kinetic energy on Ca and 37% on S, and moves the atoms mostly across the wavevector. Ca moves furthest.", "The spectrum has no gap wider than 6 cm⁻¹.", "The mean frequency is 192 cm⁻¹. By element it is 179 for Ca and 205 for S. At 298 K the root-mean-square displacement along one axis is 0.092 Å for Ca and 0.090 Å for S.", "The zero-point energy is 35.7 meV per atom, and the vibrational free energy, with it, is −6 meV per atom at 298 K, −126 at 600 K and −343 at 1000 K. At 298 K the entropy is 28.9 and the heat capacity at constant volume 23.1 J/(K·mol of atoms), which is 93% of 3R. These leave out anharmonicity, thermal expansion and any part of the electrons or spins.", "Along (ζ, 0, 0), ζ = 0: 0 (×3), 217 (×3); ζ = 1/4*: 53 (×2), 96, 223 (×2), 259; ζ = 1/2: 90 (×2), 173, 221 (×2), 276; ζ = 3/4*: 114 (×2), 203, 219 (×2), 241; ζ = 1: 121 (×2), 178, 224 (×2), 243.", "Along (ζ, ζ, 0), ζ = 0: as above; ζ = 1/4*: 78, 82, 128, 208, 229, 295; ζ = 1/2: 132, 151, 193, 212, 228, 268; ζ = 3/4*: 141, 163, 180, 215, 235, 240; ζ = 1: 121 (×2), 178, 224 (×2), 243.", "Along (ζ, ζ, ζ), ζ = 0: as above; ζ = 1/8*: 51 (×2), 83, 216 (×2), 265; ζ = 1/4: 98 (×2), 153, 211 (×2), 321; ζ = 3/8*: 137 (×2), 199 (×2), 208, 314; ζ = 1/2: 156 (×2), 189 (×2), 257, 271."]}, "run_times": {"this_calculation": ["The learned potential PET-OMat, relaxation, and finite-displacement phonons in a supercell (128 atoms, 12 displacements): 13 s on 4 vCPUs (AMD EPYC).", "phonopy, phonon spectrum and thermal properties from given force constants (2 atoms): 2 s on 4 vCPUs (AMD EPYC).", "phonopy, phonon dispersion from given force constants (2 atoms): 2 s on 4 vCPUs (AMD EPYC).", "Together these used 68 vCPU-seconds."]}}